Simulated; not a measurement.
{"formula": "SiS2", "space_group": "I-42d", "property": "Raman spectrum", "method": {"name": "harmonic modes at Γ, from force constants, Born charges and Raman tensors by perturbation theory in r²SCAN, with Placzek's formula for a powder's areas at 532 nm and 300 K, off resonance", "program": "The DFT code, with our own scripts for the modes, their symmetries and their areas", "known_error": "In our tests on 40 insulators, half of 110 measured Raman lines were met within 1.4%, and nine in ten within 7%; the line of largest area was the one that is measured strongest in 8 of 10 crystals (whose spectra we took from memory), and no efficiency was set against a measured one."}, "notes": ["Strongest means of largest area. Widths aren't calculated, and a narrow line may stand taller.", "Only a few kinds of bond are examined in naming a mode's motion, so it may also stretch others.", "The remaining notes are on the crystal's structure and ground state.", "The measured crystal that matches it was made under high pressure, and may be only metastable at normal pressure.", "A real form can lie above another if it is made at high pressure or temperature. DFT can also misrank two forms, as r²SCAN puts rutile above anatase, and hcp Co above bcc.", "The gap in r²SCAN is typically 20 to 30% too narrow, by our tests."], "caution": "The crystal's structure or ground state is in some doubt; see the notes after the results.", "values": {"lines_allowed_by_symmetry": 9, "strongest_line_cm-1": 315, "strongest_line_percent_of_area": 66, "strongest_line_efficiency_1e-9_per_cm_per_sr": 850, "total_efficiency_1e-9_per_cm_per_sr": 1300, "lines": [{"frequency_cm-1": 124, "symmetry": "E", "area_percent_of_strongest": 20, "kinetic_energy_and_motion": "S 96%"}, {"frequency_cm-1": 210, "symmetry": "B2", "area_percent_of_strongest": 11, "kinetic_energy_and_motion": "S 72%, Si 28%"}, {"frequency_cm-1": 245, "symmetry": "E", "area_percent_of_strongest": 12, "kinetic_energy_and_motion": "S 57%, Si 43%"}, {"frequency_cm-1": 286, "symmetry": "B1", "area_percent_of_strongest": 3, "kinetic_energy_and_motion": "S 67%, Si 33%"}, {"frequency_cm-1": 315, "symmetry": "A1", "area_percent_of_strongest": 100, "kinetic_energy_and_motion": "S 100%"}, {"frequency_cm-1": 461, "symmetry": "B2", "area_percent_of_strongest": 3, "kinetic_energy_and_motion": "S 58%, Si 42%; stretches Si–S"}, {"frequency_cm-1": 486, "symmetry": "B1", "area_percent_of_strongest": 1, "kinetic_energy_and_motion": "Si 67%, S 33%; stretches Si–S"}, {"frequency_cm-1": 496, "symmetry": "E", "area_percent_of_strongest": 1, "kinetic_energy_and_motion": "Si 54%, S 46%; stretches Si–S"}, {"frequency_cm-1": 546, "symmetry": "E", "area_percent_of_strongest": "<1", "kinetic_energy_and_motion": "Si 68%, S 32%; stretches Si–S"}], "optical_modes_by_where_symmetry_allows_them": {"Raman": "A1 + 2B1", "Raman and infrared": "2B2 + 4E", "neither Raman nor infrared": "2A2"}, "mean_electronic_permittivity": 4.85}, "structure": {"cell": {"a": 5.553, "c": 8.7}, "sites": [["Si", "4a", 0, 0, 0], ["S", "8d", 0.2177, 0.25, 0.125]], "relaxed_in": "r²SCAN", "starting_structure": "a measured one from the Crystallography Open Database"}, "ground_state": {"method": "r²SCAN", "program": "dft", "energy_above_hull_meV_per_atom": 22, "magnetic_order": "none"}, "notes_on_the_results": {"notes": ["In the vibration at 315 cm⁻¹, with the largest move of an atom taken as 0.1 Å, the first-order changes of length include +0.06 Å for Si–S (2.14 Å long).", "Polar modes are given at their transverse frequencies, with only the Raman area that is scattered within about 15 cm⁻¹ of those. Their longitudinal and oblique waves scatter at other frequencies, up to 583 cm⁻¹, and are left out of the lines, the total and the shares.", "A separate calculation of its harmonic spectrum, by frozen waves, found no imaginary mode at its own wavevectors.", "The remaining notes are on the crystal's structure and ground state.", "The crystal lies 22 meV per atom above another structure of this formula, one built by analogy with a form of GeS₂, in space group P2_1/c, whose strongest bonds, judged by their lengths, form layers."]}, "run_times": {"this_property": ["r²SCAN DFPT Γ-point phonons, permittivity and Born charges with their ground state (6 atoms, 75 k-points, further k-points of its own for the field's response): 19 s on 4 vCPUs (AMD EPYC).", "r²SCAN DFPT Raman tensors and χ⁽²⁾ with their ground state (6 atoms, 3×3×3 k-mesh, 4×4×4 k-mesh for the density and further k-points of its own for the field's response): 18 s on 16 vCPUs (AMD EPYC).", "Together these used 6.1 vCPU-minutes."]}}